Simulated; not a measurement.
{"formula": "NbOBr3", "space_group": "P-42_1m", "property": "spin–orbit splittings at the band edges", "method": {"name": "r²SCAN with spin–orbit coupling", "program": "dft", "known_error": "In our tests on 11 semiconductors with no atom heavier than tellurium, r²SCAN's split-off energies were typically 5% under the measured ones (in Carrier and Wei, arXiv:cond-mat/0403409), while its gaps are usually too narrow, and its spin splittings have had only one test against measurement (Sakano et al., arXiv:1205.3005)."}, "notes": ["The bands, and so the gap, were made self-consistent with spin–orbit coupling, with no atom moved.", "Coordinates of k are in the reciprocal axes of the conventional cell.", "The remaining notes are on the crystal's structure and ground state.", "The gap of a halide in r²SCAN+rVV10 is typically 25 to 35% too narrow, by our tests."], "values": {"r²SCAN_gap_without_the_coupling_eV": 2.24, "r²SCAN_gap_with_the_coupling_eV": 2.19, "valence_top_at": "near k = (0.12, 0, 0)", "conduction_bottom_at": "near k = (0.12, 0, 0)", "valence_spin_splitting_meV": 4, "valence_spin_splitting_coefficient_α_eV_Å": "under 0.05", "conduction_spin_splitting_meV": 8, "conduction_spin_splitting_coefficient_α_eV_Å": 0.1}, "structure": {"cell": {"a": 11.576, "c": 3.884}, "sites": [["Nb", "4e", 0.1255, 0.6255, 0.204], ["O", "4e", 0.1153, 0.6153, 0.7458], ["Br", "4e", 0.3933, 0.8933, 0.7381], ["Br", "8f", 0.1058, 0.8346, 0.2532]], "relaxed_in": "r²SCAN+rVV10", "starting_structure": "a calculated one from the Materials Project"}, "ground_state": {"method": "r²SCAN+rVV10", "program": "dft", "energy_above_hull_meV_per_atom": 0, "magnetic_order": "none"}, "notes_on_the_results": {"notes": ["Without the coupling, neither edge is a threefold level that lies clear of the other bands, so no split-off energy is given.", "Spins at the valence edge: the band's two branches lie 4.0 meV apart. The edge lies 0.068 Å⁻¹ from Γ, where time reversal makes them meet, and 1.6 meV higher than the band there. Near Γ they have no splitting that is linear in k, or one with a coefficient under 0.05 eV Å.", "Spins at the conduction edge: the band's two branches lie 8.4 meV apart. The edge lies 0.045 Å⁻¹ from Γ, where time reversal makes them meet, and 1.9 meV lower than the band there. Near Γ they part by 2αk, with a linear coefficient α of 0.10 eV Å across [0 0 1] and next to nothing along it. The spins turn the opposite way to k as k goes round the point, in Dresselhaus's pattern. Their component along any one axis makes up at most 50% of their squared length, with each direction of k weighted by its splitting squared. Rashba's pattern makes up 0% of the spins' squared length, with the same weights."]}, "run_times": {"this_property": ["r²SCAN single point, 2 runs (20 atoms): 10 s (16 k-points) and 28 s (80 k-points) on 4 vCPUs (AMD EPYC).", "r²SCAN single point with band energies (20 atoms, 16 k-points, bands at 39 k-points): 14 s on 16 vCPUs (AMD EPYC).", "r²SCAN single point with band energies (20 atoms, 16 k-points, bands at 3 k-points): 17 s on 4 vCPUs (AMD EPYC).", "r²SCAN+SOC single point with band energies (20 atoms, 16 k-points, with a search for the band edges over many further k-points): 1.9 min on 16 vCPUs (AMD EPYC).", "Together these used 38 vCPU-minutes."]}}